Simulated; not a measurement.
{"series": "Fluorite oxides with 2 Er on cation sites and 1 anion vacancy, in a cell of 32 formula units, as a (111) film at +2% strain", "what_changes": "the host", "about": "These values are gathered from the members' own records, and the series may have further members that aren't given here. A pair of members is compared in the methods that have both. The methods disagree on it if two put it in opposite orders, each by more than any stated margin, and it's otherwise too close to tell if one is within that margin. Signs are counted likewise. A percentage is null where the mean size is within the margin. Agreement between methods doesn't show that they're right.", "quantities": [{"quantity": "the monoclinic (P2₁/c) phase's energy over that of the polar phase in the film's named orientation, in meV per formula unit"}, {"quantity": "the tetragonal (P4₂/nmc) phase's energy over that of the polar phase in the film's named orientation, in meV per formula unit"}, {"quantity": "the best-oriented polar phase's energy over that of the polar phase in the film's named orientation, in meV per formula unit"}, {"quantity": "the polar phase's gap, in eV", "methods_and_checks": ["DFT, from structures that the learned potential PET-MAD proposed. Each semilocal functional has its own relaxations, and any other method is a single point on those of r²SCAN+rVV10. A film is a bulk cell, strained from its own composition's stress-free polar phase. The gap counts a defect's level. The nearest checks against measurements follow. The HSE06 gap, against a film of Hf0.5Zr0.5O2: 6% too high on 1 value (mark 10%). This met our marks."], "members": [{"member": "Hf0.5Zr0.5O2", "r²SCAN+rVV10": 3.83, "r²SCAN": 3.9, "PBEsol": 3.44, "LDA": 3.42, "HSE06": 4.95}, {"member": "HfO2", "r²SCAN+rVV10": 3.9, "r²SCAN": 3.98, "PBEsol": 3.5, "LDA": 3.46, "HSE06": 5.03}, {"member": "ZrO2", "r²SCAN+rVV10": 3.8, "r²SCAN": 3.87, "PBEsol": 3.42, "LDA": 3.4, "HSE06": 4.91}], "agreement": {"margin": 0.03, "all methods": {"on_each_member's_sign": {"agree": 3, "disagree": 0}, "on_each_pair's_order": {"agree": 2, "disagree": 0, "too_close_to_tell": 1}}, "r²SCAN against r²SCAN+rVV10": {"on_each_member's_sign": {"agree": 3, "disagree": 0}, "on_each_pair's_order": {"agree": 2, "disagree": 0, "too_close_to_tell": 1}, "mean_difference": 0.0733, "mean_absolute_difference_as_percent_of_the_mean_size": 1.9, "mean_absolute_difference_in_changes_between_members_as_percent_of_their_mean_size": 10.0}, "PBEsol against r²SCAN+rVV10": {"on_each_member's_sign": {"agree": 3, "disagree": 0}, "on_each_pair's_order": {"agree": 2, "disagree": 0, "too_close_to_tell": 1}, "mean_difference": -0.39, "mean_absolute_difference_as_percent_of_the_mean_size": 10.1, "mean_absolute_difference_in_changes_between_members_as_percent_of_their_mean_size": 20.0}, "LDA against r²SCAN+rVV10": {"on_each_member's_sign": {"agree": 3, "disagree": 0}, "on_each_pair's_order": {"agree": 2, "disagree": 0, "too_close_to_tell": 1}, "mean_difference": -0.417, "mean_absolute_difference_as_percent_of_the_mean_size": 10.8, "mean_absolute_difference_in_changes_between_members_as_percent_of_their_mean_size": 40.0}, "HSE06 against r²SCAN+rVV10": {"on_each_member's_sign": {"agree": 3, "disagree": 0}, "on_each_pair's_order": {"agree": 2, "disagree": 0, "too_close_to_tell": 1}, "mean_difference": 1.12, "mean_absolute_difference_as_percent_of_the_mean_size": 29.1, "mean_absolute_difference_in_changes_between_members_as_percent_of_their_mean_size": 20.0}}}, {"quantity": "the barrier to uniform reversal by the tetragonal structure, in meV per formula unit"}, {"quantity": "the barrier to uniform reversal across the cation planes, in meV per formula unit"}, {"quantity": "the barrier on the lowest free path found, in meV per formula unit"}, {"quantity": "the polarisation that reverses by the tetragonal structure, in μC/cm²", "methods_and_checks": ["DFT, from structures that the learned potential PET-MAD proposed. Each semilocal functional has its own relaxations, and any other method is a single point on those of r²SCAN+rVV10. A film is a bulk cell, strained from its own composition's stress-free polar phase. The nearest checks against measurements follow, for r²SCAN+rVV10. The polarisation by the tetragonal route, against spontaneous ones inferred from Y-doped HfO2 films: 12% off on 3 values (mark 20%). This met our marks. That polarisation, against √3 times the remanent one of (111) HfO2 films with Ce, Y or Zr: 2.1 times as large on 5 values (mark 20%); the changes are 46% off; 2 of 2 go the right way. This missed our marks. A remanent value counts only the part of a film that is polar and switches."], "members": [{"member": "Hf0.5Zr0.5O2", "r²SCAN+rVV10": 43.5, "r²SCAN": 41.3, "PBEsol": 44.2, "LDA": 46.5}, {"member": "HfO2", "r²SCAN+rVV10": 44.1, "r²SCAN": 41.8, "PBEsol": 44.6, "LDA": 47.3}, {"member": "ZrO2", "r²SCAN+rVV10": 42.3, "r²SCAN": 39.9, "PBEsol": 43.2, "LDA": 45.3}], "agreement": {"margin": 0.3, "all methods": {"on_each_member's_sign": {"agree": 3, "disagree": 0}, "on_each_pair's_order": {"agree": 3, "disagree": 0}}, "r²SCAN against r²SCAN+rVV10": {"on_each_member's_sign": {"agree": 3, "disagree": 0}, "on_each_pair's_order": {"agree": 3, "disagree": 0}, "mean_difference": -2.3, "mean_absolute_difference_as_percent_of_the_mean_size": 5.3, "mean_absolute_difference_in_changes_between_members_as_percent_of_their_mean_size": 11.1}, "PBEsol against r²SCAN+rVV10": {"on_each_member's_sign": {"agree": 3, "disagree": 0}, "on_each_pair's_order": {"agree": 3, "disagree": 0}, "mean_difference": 0.7, "mean_absolute_difference_as_percent_of_the_mean_size": 1.6, "mean_absolute_difference_in_changes_between_members_as_percent_of_their_mean_size": 22.2}, "LDA against r²SCAN+rVV10": {"on_each_member's_sign": {"agree": 3, "disagree": 0}, "on_each_pair's_order": {"agree": 3, "disagree": 0}, "mean_difference": 3.07, "mean_absolute_difference_as_percent_of_the_mean_size": 7.1, "mean_absolute_difference_in_changes_between_members_as_percent_of_their_mean_size": 11.1}}}, {"quantity": "the polarisation that reverses across the cation planes, in μC/cm²", "methods_and_checks": ["DFT, from structures that the learned potential PET-MAD proposed. Each semilocal functional has its own relaxations, and any other method is a single point on those of r²SCAN+rVV10. A film is a bulk cell, strained from its own composition's stress-free polar phase. The nearest checks against measurements follow, for r²SCAN+rVV10. The polarisation by the tetragonal route, against spontaneous ones inferred from Y-doped HfO2 films: 12% off on 3 values (mark 20%). This met our marks. That polarisation, against √3 times the remanent one of (111) HfO2 films with Ce, Y or Zr: 2.1 times as large on 5 values (mark 20%); the changes are 46% off; 2 of 2 go the right way. This missed our marks. A remanent value counts only the part of a film that is polar and switches."], "members": [{"member": "Hf0.5Zr0.5O2", "r²SCAN+rVV10": 69.8, "r²SCAN": 71.4, "PBEsol": 69.6, "LDA": 69.4}, {"member": "HfO2", "r²SCAN+rVV10": 70.5, "r²SCAN": 71.9, "PBEsol": 70.1, "LDA": 69.6}, {"member": "ZrO2", "r²SCAN+rVV10": 70.5, "r²SCAN": 72.2, "PBEsol": 70.2, "LDA": 70.2}], "agreement": {"margin": 0.3, "all methods": {"on_each_member's_sign": {"agree": 3, "disagree": 0}, "on_each_pair's_order": {"agree": 1, "disagree": 0, "too_close_to_tell": 2}}, "r²SCAN against r²SCAN+rVV10": {"on_each_member's_sign": {"agree": 3, "disagree": 0}, "on_each_pair's_order": {"agree": 2, "disagree": 0, "too_close_to_tell": 1}, "mean_difference": 1.57, "mean_absolute_difference_as_percent_of_the_mean_size": 2.2, "mean_absolute_difference_in_changes_between_members_as_percent_of_their_mean_size": 42.9}, "PBEsol against r²SCAN+rVV10": {"on_each_member's_sign": {"agree": 3, "disagree": 0}, "on_each_pair's_order": {"agree": 2, "disagree": 0, "too_close_to_tell": 1}, "mean_difference": -0.3, "mean_absolute_difference_as_percent_of_the_mean_size": 0.4}, "LDA against r²SCAN+rVV10": {"on_each_member's_sign": {"agree": 3, "disagree": 0}, "on_each_pair's_order": {"agree": 1, "disagree": 0, "too_close_to_tell": 2}, "mean_difference": -0.533, "mean_absolute_difference_as_percent_of_the_mean_size": 0.8, "mean_absolute_difference_in_changes_between_members_as_percent_of_their_mean_size": 85.7}}}]}